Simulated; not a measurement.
{"formula": "Pd3Bi2Sb2", "space_group": "C2/m", "property": "plasma frequency and Fermi velocity", "method": {"name": "r²SCAN", "program": "The DFT code and BoltzTraP2 26.3.1", "known_error": "In our tests on 28 metals, its plasma frequencies missed the measured ones by 13% in the median and were mostly too high, most of all in the magnets Fe and FeSn, at 1.7 and 2.6 times the measured."}, "notes": ["BoltzTraP2 interpolated the bands from 2731 irreducible k-points. The sums over the Fermi surface are at 300 K, without spin–orbit coupling. The plasma frequency is Drude's, unscreened. All electrons are taken to have one mean free path λ, which isn't calculated. Correlations that make electrons heavier are left out."], "values": {"plasma_frequency_eV": 4.93, "rms_fermi_velocity_1e5_m_per_s": 7.02, "resistivity_times_mean_free_path_1e-16_ohm_m2": 15.2, "lowest_plasma_frequency_eV": 4.56, "highest_plasma_frequency_eV": 5.19, "resistivity_times_mean_free_path_along_best_axis_1e-16_ohm_m2": 13.4, "resistivity_times_mean_free_path_along_worst_axis_1e-16_ohm_m2": 17.3}, "structure": {"cell": {"a": 13.686, "b": 4.265, "c": 5.575, "beta": 98.51}, "sites": [["Pd", "2a", 0, 0, 0], ["Pd", "4i", 0.2114, 0, 0.8101], ["Bi", "4i", 0.4325, 0, 0.251], ["Sb", "4i", 0.1764, 0, 0.2963]], "relaxed_in": "r²SCAN", "starting_structure": "a calculated one from the Alexandria database"}, "ground_state": {"method": "r²SCAN", "program": "dft", "energy_above_hull_meV_per_atom": 70, "magnetic_order": "none"}, "notes_on_the_results": {"notes": ["The plasma frequency is 5.19 eV at 33° from [101], 5.03 along b and 4.56 at 13° from [10−1], with a root mean square of 4.93. On their own k-mesh, these sums have 0.43 states per eV and atom at the Fermi level.", "The resistivity times λ is 13.4 × 10⁻¹⁶ Ω m² at 33° from [101], 15.4 along b and 17.3 at 13° from [10−1], with a harmonic mean of 15.2."]}, "run_times": {"this_property": ["r²SCAN single point with band energies, 8 runs (7 atoms, 288 k-points): from 10 s (bands at 148 k-points) to 28 s (bands at 1,366 k-points) on 16 vCPUs (AMD EPYC), summing to 2.7 min.", "BoltzTraP2, band interpolation and Boltzmann transport, 4 runs (7 atoms): from 7 s (5 bands, 148 irreducible k-points) to 46 s (6 bands, 2,731 irreducible k-points) on 4 vCPUs (AMD EPYC), summing to 78 s.", "Together these used 48 vCPU-minutes."]}}